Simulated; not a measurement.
{"material": "amorphous Ga₀.₉Ge₀.₁O₁.₅₅ on Si", "family": "amorphous insulators on silicon, germanium and other cubic channels", "design": {"channel": "Si", "host": "Ga", "guest": "Ge", "share": 0.1, "nitrogen": 0}, "what": "one periodic stack of amorphous Ga₀.₉Ge₀.₁O₁.₅₅ and Si(001), with two interfaces", "formula": "Ga48Ge5O98Si88", "method": "A stack is periodic, with two abrupt interfaces on Si(001), and has no native oxide, interlayer, hydrogen or fixed charge. The insulator has just enough extra anions to take the electrons of the faces' cut bonds. The insulator was melted and quenched between the faces by the learned potential PET-MAD, with every mass set to 25 u, under restraints that keep the channel whole, its back bonds free of anions, the anions apart and the film unpolarised. Then r²SCAN relaxed it for up to about eight steps at one k-point, with the channel's inner planes held, and lined up the two sides by the potentials at their atoms. The insulator's edges are medians over 6 cells of the glass alone, which PET-MAD quenched and r²SCAN relaxed. They are from PBE0 with 1/ε∞ of exact exchange, in one snapshot of PET-MAD's zero-point and 300 K vibrations. The channel's edges are HSE06's at r²SCAN's lattice, with the valence edge raised as spin–orbit coupling raises r²SCAN's. The code is our DFT code, but for the channel's lattice and spin–orbit shift and the glass's ε∞, which are VASP's.", "check_against_measurements": {"summary": "This method failed its check, against internal photoemission from one group on 12 channels and photoemission from seven groups on silicon. Between channels, a change in the insulator's conduction edge over the channel's valence edge was 0.68 eV off (root mean square), where 0.5 was allowed and predicting no change gives 0.70. A change of insulator was 0.69 eV off for electrons, against 0.64, and 0.87 for holes, against 0.92. Without silica, both were about twice as far off as predicting no change. Against internal photoemission, the conduction edges of insulators other than silica lay 0.5 eV too low on silicon, on average, and 0.5 eV too high on germanium. Barriers for holes were 0.7 eV too high on average, and Al₂O₃'s and HfO₂'s on silicon 0.9 to 2.3 eV too high. Nine of the alloy channels weren't compared, SiGe among them. The channel's gap, which the barrier for electrons subtracts, is unchecked, as are the density, the permittivity and the bonds.", "properties": {}}, "caveats": ["The potential feels no long-range field, and it sets where the ions near the interface end up, and so the interface's dipole. Melting eight pairs again in r²SCAN moved their mean barriers by up to 0.7 eV, and the standard errors leave that out.", "A stack has a gap if r²SCAN gives it over 0.3 eV at its one k-point. The others are averaged in, and the mean is unsound if they are the majority.", "By our own rule, a cell is partly crystallised if its cations' strongest Bragg peak is over half a perfect crystal's. Glassy ones have 0.15 to 0.4 of it, and some lie between.", "The hybrid's gaps of these glasses can miss those of real films by about 2 eV either way. Silica's is 9.9 eV against a measured 8.9 (Afanas'ev and Stesmans, 2000)."], "this_stack": {"electron_barrier_ev": null, "hole_barrier_ev": null, "r2scan_gap_at_one_k_point_ev": 0.016}, "mean_of_all_stacks": {"electron_barrier_ev": null, "hole_barrier_ev": null, "percent_with_a_gap": 0.0}, "partly_crystallised": false, "strongest_bragg_peak_of_the_cations": 0.224, "mean_atom_of_the_channel_faces": {"bonds_to_insulator_anions": 2.062, "bonds_to_insulator_cations": 0.062, "bonds_along_the_face": 0.0, "share_with_under_four_bonds": 0.0}, "largest_force_left_ev_angstrom": 0.172, "quench_ps": 14.4, "structure_from_learned_potential": {"lattice_angstrom": [[10.88, 0.0, 0.0], [0.0, 10.88, 0.0], [0.0, 0.0, 33.257]], "sites_fractional": [["Si", 0.9865, 0.9744, 0.4101], ["Si", 0.2598, 0.2764, 0.4127], ["Si", 0.0223, 0.5284, 0.4105], ["Si", 0.2397, 0.7352, 0.4068], ["Si", 0.523, 0.0203, 0.4143], ["Si", 0.732, 0.2269, 0.4102], ["Si", 0.474, 0.4788, 0.4138], ["Si", 0.7683, 0.7844, 0.4048], ["Si", 0.1239, 0.3801, 0.3692], ["Si", 0.3723, 0.1267, 0.3735], ["Si", 0.1258, 0.8735, 0.3671], ["Si", 0.3793, 0.6219, 0.3684], ["Si", 0.6234, 0.3751, 0.3719], ["Si", 0.8778, 0.1221, 0.3697], ["Si", 0.6247, 0.8889, 0.3662], ["Si", 0.8751, 0.6294, 0.369], ["Si", 0.9999, 0.2512, 0.3287], ["Si", 0.2525, 0.0034, 0.3289], ["Si", 0.0005, 0.7492, 0.3265], ["Si", 0.2509, 0.5007, 0.3271], ["Si", 0.4976, 0.2499, 0.3295], ["Si", 0.7536, 0.0058, 0.3259], ["Si", 0.5024, 0.752, 0.3281], ["Si", 0.7487, 0.4998, 0.3294], ["Si", 0.125, 0.125, 0.2862], ["Si", 0.375, 0.375, 0.2862], ["Si", 0.125, 0.625, 0.2862], ["Si", 0.375, 0.875, 0.2862], ["Si", 0.625, 0.125, 0.2862], ["Si", 0.875, 0.375, 0.2862], ["Si", 0.625, 0.625, 0.2862], ["Si", 0.875, 0.875, 0.2862], ["Si", 0.0, 0.0, 0.2454], ["Si", 0.25, 0.25, 0.2454], ["Si", 0.0, 0.5, 0.2454], ["Si", 0.25, 0.75, 0.2454], ["Si", 0.5, 0.0, 0.2454], ["Si", 0.75, 0.25, 0.2454], ["Si", 0.5, 0.5, 0.2454], ["Si", 0.75, 0.75, 0.2454], ["Si", 0.125, 0.375, 0.2045], ["Si", 0.375, 0.125, 0.2045], ["Si", 0.125, 0.875, 0.2045], ["Si", 0.375, 0.625, 0.2045], ["Si", 0.625, 0.375, 0.2045], ["Si", 0.875, 0.125, 0.2045], ["Si", 0.625, 0.875, 0.2045], ["Si", 0.875, 0.625, 0.2045], ["Si", 0.0, 0.25, 0.1636], ["Si", 0.25, 0.0, 0.1636], ["Si", 0.0, 0.75, 0.1636], ["Si", 0.25, 0.5, 0.1636], ["Si", 0.5, 0.25, 0.1636], ["Si", 0.75, 0.0, 0.1636], ["Si", 0.5, 0.75, 0.1636], ["Si", 0.75, 0.5, 0.1636], ["Si", 0.125, 0.125, 0.1227], ["Si", 0.375, 0.375, 0.1227], ["Si", 0.125, 0.625, 0.1227], ["Si", 0.375, 0.875, 0.1227], ["Si", 0.625, 0.125, 0.1227], ["Si", 0.875, 0.375, 0.1227], ["Si", 0.625, 0.625, 0.1227], ["Si", 0.875, 0.875, 0.1227], ["Si", 0.0058, 0.9956, 0.0814], ["Si", 0.2539, 0.2459, 0.0823], ["Si", 0.9991, 0.4964, 0.0816], ["Si", 0.2569, 0.7457, 0.0802], ["Si", 0.5009, 0.9979, 0.0794], ["Si", 0.752, 0.2498, 0.0813], ["Si", 0.5013, 0.4971, 0.081], ["Si", 0.7499, 0.7482, 0.0808], ["Si", 0.1252, 0.3658, 0.0425], ["Si", 0.3745, 0.1248, 0.0391], ["Si", 0.1303, 0.8679, 0.0397], ["Si", 0.3767, 0.6139, 0.0371], ["Si", 0.6279, 0.3736, 0.0405], ["Si", 0.8792, 0.1243, 0.0415], ["Si", 0.6239, 0.8689, 0.0373], ["Si", 0.8753, 0.6206, 0.0406], ["Si", 0.0243, 0.2248, 0.0001], ["Si", 0.2302, 0.0154, 0.9982], ["Si", 0.0145, 0.7287, 0.9995], ["Si", 0.2191, 0.5076, 0.9995], ["Si", 0.5052, 0.2486, 0.9991], ["Si", 0.7913, 0.9658, 0.0045], ["Si", 0.5207, 0.7177, 0.9957], ["Si", 0.7337, 0.5164, 0.9985], ["O", 0.2192, 0.4142, 0.5855], ["O", 0.4694, 0.2759, 0.8867], ["O", 0.8927, 0.1251, 0.759], ["O", 0.3681, 0.3769, 0.4236], ["Ga", 0.5205, 0.8765, 0.6717], ["Ga", 0.0105, 0.0802, 0.7153], ["Ga", 0.4234, 0.0524, 0.6209], ["O", 0.4077, 0.2537, 0.7392], ["O", 0.0498, 0.9329, 0.5791], ["O", 0.0604, 0.2813, 0.8147], ["Ge", 0.0026, 0.1394, 0.7997], ["Ga", 0.2541, 0.2368, 0.7654], ["O", 0.8217, 0.8263, 0.6087], ["Ga", 0.6691, 0.0965, 0.9349], ["O", 0.3468, 0.1849, 0.6025], ["O", 0.9962, 0.5698, 0.5423], ["O", 0.1247, 0.1192, 0.9871], ["O", 0.3208, 0.7932, 0.8802], ["Ge", 0.6827, 0.1752, 0.5746], ["Ge", 0.4472, 0.7008, 0.9027], ["O", 0.0673, 0.5084, 0.6715], ["O", 0.3117, 0.0208, 0.8648], ["Ga", 0.5239, 0.2328, 0.7812], ["O", 0.1225, 0.7887, 0.6544], ["Ga", 0.8083, 0.2502, 0.5013], ["O", 0.3037, 0.7731, 0.4478], ["O", 0.7904, 0.9967, 0.955], ["Ga", 0.4426, 0.3464, 0.6944], ["O", 0.7089, 0.4195, 0.869], ["O", 0.2298, 0.5581, 0.5083], ["O", 0.963, 0.0172, 0.6621], ["O", 0.673, 0.7371, 0.4377], ["O", 0.0018, 0.9123, 0.7353], ["O", 0.4629, 0.7582, 0.9519], ["O", 0.4635, 0.4866, 0.5502], ["Ga", 0.4951, 0.6174, 0.6686], ["O", 0.0628, 0.7809, 0.4996], ["O", 0.5067, 0.5292, 0.4603], ["O", 0.1933, 0.3869, 0.7454], ["O", 0.1204, 0.616, 0.9998], ["O", 0.5713, 0.7494, 0.8725], ["O", 0.0841, 0.0123, 0.8222], ["Ga", 0.3384, 0.1905, 0.8637], ["Ga", 0.7153, 0.363, 0.6543], ["Ga", 0.1406, 0.3743, 0.6903], ["O", 0.6861, 0.9672, 0.6729], ["O", 0.6278, 0.1258, 0.4236], ["Ga", 0.3413, 0.7544, 0.7503], ["O", 0.6305, 0.6199, 0.9854], ["Ga", 0.5952, 0.4737, 0.5826], ["Ga", 0.2667, 0.7656, 0.6251], ["O", 0.1978, 0.7081, 0.5774], ["O", 0.1325, 0.1209, 0.7574], ["Ga", 0.7431, 0.0791, 0.7938], ["O", 0.7641, 0.5969, 0.5014], ["O", 0.4669, 0.0444, 0.6769], ["O", 0.0054, 0.7345, 0.9499], ["Ga", 0.7378, 0.9687, 0.62], ["Ga", 0.2249, 0.9302, 0.9061], ["Ga", 0.2071, 0.2333, 0.5788], ["O", 0.4887, 0.506, 0.712], ["Ga", 0.0036, 0.4242, 0.8346], ["Ga", 0.1083, 0.3558, 0.9243], ["O", 0.7121, 0.8318, 0.7416], ["O", 0.4869, 0.72, 0.5059], ["O", 0.8765, 0.8762, 0.4224], ["O", 0.7915, 0.4647, 0.9575], ["Ga", 0.4003, 0.5689, 0.5071], ["O", 0.3593, 0.2177, 0.8096], ["O", 0.1022, 0.5484, 0.8108], ["Ga", 0.3773, 0.3952, 0.9208], ["Ga", 0.9963, 0.0889, 0.56], ["O", 0.6355, 0.6362, 0.7917], ["O", 0.6039, 0.7343, 0.6491], ["O", 0.983, 0.8023, 0.816], ["O", 0.4791, 0.9637, 0.4561], ["O", 0.9815, 0.4113, 0.8894], ["Ga", 0.0774, 0.6262, 0.484], ["O", 0.6311, 0.183, 0.8225], ["O", 0.5923, 0.02, 0.8941], ["O", 0.2983, 0.9082, 0.5281], ["O", 0.9478, 0.6634, 0.7423], ["O", 0.507, 0.4749, 0.6315], ["O", 0.1311, 0.6353, 0.4215], ["O", 0.9007, 0.8647, 0.9967], ["Ga", 0.9664, 0.6474, 0.7958], ["Ga", 0.3892, 0.8573, 0.4863], ["Ga", 0.6694, 0.8873, 0.8749], ["O", 0.4742, 0.8403, 0.791], ["Ga", 0.6193, 0.1135, 0.6951], ["O", 0.0611, 0.2251, 0.6865], ["O", 0.2238, 0.4543, 0.9518], ["Ga", 0.9529, 0.1833, 0.6432], ["O", 0.4502, 0.7635, 0.7084], ["Ge", 0.8391, 0.5266, 0.5406], ["O", 0.0662, 0.0235, 0.447], ["O", 0.5926, 0.0556, 0.5989], ["Ga", 0.1559, 0.5513, 0.5596], ["O", 0.588, 0.2766, 0.6812], ["O", 0.8083, 0.2288, 0.6643], ["O", 0.3908, 0.8828, 0.6272], ["O", 0.6694, 0.1794, 0.5237], ["O", 0.8724, 0.0863, 0.8335], ["Ga", 0.8668, 0.8025, 0.7233], ["O", 0.7017, 0.912, 0.8179], ["O", 0.2407, 0.296, 0.8952], ["O", 0.3652, 0.6028, 0.7817], ["O", 0.6281, 0.1158, 0.7515], ["O", 0.2988, 0.3638, 0.6664], ["Ga", 0.2101, 0.5399, 0.7676], ["O", 0.7388, 0.5235, 0.6641], ["Ga", 0.0912, 0.8923, 0.7819], ["O", 0.869, 0.5194, 0.815], ["O", 0.7969, 0.2869, 0.4489], ["O", 0.2526, 0.8517, 0.7875], ["O", 0.9898, 0.5053, 0.4577], ["Ga", 0.7649, 0.6708, 0.6367], ["O", 0.4391, 0.3419, 0.9685], ["Ga", 0.9535, 0.9379, 0.8544], ["O", 0.193, 0.6714, 0.7321], ["O", 0.1579, 0.1408, 0.535], ["O", 0.6615, 0.3187, 0.5989], ["Ga", 0.9851, 0.8694, 0.6309], ["O", 0.4221, 0.5449, 0.8986], ["O", 0.8377, 0.3687, 0.539], ["Ga", 0.0621, 0.6617, 0.6917], ["O", 0.2804, 0.9637, 0.9555], ["O", 0.5914, 0.1427, 0.9797], ["Ga", 0.3582, 0.8833, 0.8319], ["Ga", 0.9234, 0.8732, 0.9362], ["O", 0.9891, 0.2878, 0.9563], ["O", 0.8337, 0.8624, 0.8873], ["O", 0.7411, 0.5707, 0.5834], ["Ga", 0.7019, 0.4957, 0.8206], ["O", 0.5851, 0.4041, 0.7896], ["O", 0.3352, 0.6228, 0.6445], ["Ga", 0.8269, 0.3778, 0.9142], ["Ga", 0.5114, 0.5363, 0.7653], ["Ga", 0.3375, 0.4637, 0.6219], ["O", 0.0541, 0.9421, 0.9018], ["Ge", 0.6316, 0.803, 0.7856], ["Ga", 0.6287, 0.2654, 0.8701], ["O", 0.0454, 0.2084, 0.5986], ["O", 0.1919, 0.2479, 0.4545], ["O", 0.9011, 0.7419, 0.6723], ["O", 0.9384, 0.1408, 0.5094], ["Ga", 0.1518, 0.8411, 0.5407], ["Ga", 0.6247, 0.6537, 0.4802], ["O", 0.745, 0.228, 0.9092], ["O", 0.8239, 0.0942, 0.5903], ["Ga", 0.0959, 0.145, 0.4829]]}, "structure_after_r2scan": {"lattice_angstrom": [[10.88, 0.0, 0.0], [0.0, 10.88, 0.0], [0.0, 0.0, 33.257]], "sites_fractional": [["Si", 0.9787, 0.9759, 0.4121], ["Si", 0.2589, 0.2787, 0.4123], ["Si", 0.0185, 0.5247, 0.4097], ["Si", 0.24, 0.7381, 0.4041], ["Si", 0.5182, 0.017, 0.4123], ["Si", 0.7252, 0.2231, 0.4102], ["Si", 0.4758, 0.4775, 0.4143], ["Si", 0.7658, 0.7819, 0.4036], ["Si", 0.1223, 0.3787, 0.3685], ["Si", 0.3707, 0.1286, 0.3731], ["Si", 0.123, 0.8807, 0.3682], ["Si", 0.3845, 0.6237, 0.3689], ["Si", 0.6216, 0.3738, 0.3719], ["Si", 0.875, 0.1227, 0.3704], ["Si", 0.6238, 0.8889, 0.3652], ["Si", 0.8729, 0.6275, 0.3686], ["Si", 0.9987, 0.2493, 0.3286], ["Si", 0.2517, 0.0045, 0.3287], ["Si", 0.001, 0.75, 0.3273], ["Si", 0.2517, 0.5016, 0.3276], ["Si", 0.4969, 0.2496, 0.3293], ["Si", 0.7539, 0.0059, 0.326], ["Si", 0.5036, 0.7523, 0.3274], ["Si", 0.7474, 0.4984, 0.3291], ["Si", 0.125, 0.125, 0.2862], ["Si", 0.375, 0.375, 0.2862], ["Si", 0.125, 0.625, 0.2862], ["Si", 0.375, 0.875, 0.2862], ["Si", 0.625, 0.125, 0.2862], ["Si", 0.875, 0.375, 0.2862], ["Si", 0.625, 0.625, 0.2862], ["Si", 0.875, 0.875, 0.2862], ["Si", 0.0, 0.0, 0.2454], ["Si", 0.25, 0.25, 0.2454], ["Si", 0.0, 0.5, 0.2454], ["Si", 0.25, 0.75, 0.2454], ["Si", 0.5, 0.0, 0.2454], ["Si", 0.75, 0.25, 0.2454], ["Si", 0.5, 0.5, 0.2454], ["Si", 0.75, 0.75, 0.2454], ["Si", 0.125, 0.375, 0.2045], ["Si", 0.375, 0.125, 0.2045], ["Si", 0.125, 0.875, 0.2045], ["Si", 0.375, 0.625, 0.2045], ["Si", 0.625, 0.375, 0.2045], ["Si", 0.875, 0.125, 0.2045], ["Si", 0.625, 0.875, 0.2045], ["Si", 0.875, 0.625, 0.2045], ["Si", 0.0, 0.25, 0.1636], ["Si", 0.25, 0.0, 0.1636], ["Si", 0.0, 0.75, 0.1636], ["Si", 0.25, 0.5, 0.1636], ["Si", 0.5, 0.25, 0.1636], ["Si", 0.75, 0.0, 0.1636], ["Si", 0.5, 0.75, 0.1636], ["Si", 0.75, 0.5, 0.1636], ["Si", 0.125, 0.125, 0.1227], ["Si", 0.375, 0.375, 0.1227], ["Si", 0.125, 0.625, 0.1227], ["Si", 0.375, 0.875, 0.1227], ["Si", 0.625, 0.125, 0.1227], ["Si", 0.875, 0.375, 0.1227], ["Si", 0.625, 0.625, 0.1227], ["Si", 0.875, 0.875, 0.1227], ["Si", 0.0052, 0.9964, 0.0816], ["Si", 0.2529, 0.2464, 0.0826], ["Si", 0.9983, 0.4973, 0.0818], ["Si", 0.2561, 0.7463, 0.0804], ["Si", 0.4997, 0.9994, 0.0797], ["Si", 0.751, 0.251, 0.0817], ["Si", 0.5015, 0.4973, 0.0812], ["Si", 0.7495, 0.7484, 0.0812], ["Si", 0.124, 0.3665, 0.0429], ["Si", 0.3725, 0.1259, 0.039], ["Si", 0.1289, 0.8681, 0.0399], ["Si", 0.3763, 0.6142, 0.0375], ["Si", 0.6286, 0.3754, 0.0405], ["Si", 0.8776, 0.1257, 0.0417], ["Si", 0.6221, 0.8693, 0.0378], ["Si", 0.8755, 0.6225, 0.0406], ["Si", 0.0243, 0.2249, 0.0009], ["Si", 0.2281, 0.0156, 0.9994], ["Si", 0.0146, 0.7295, 0.9997], ["Si", 0.2186, 0.5085, 0.0005], ["Si", 0.5031, 0.2518, 0.0005], ["Si", 0.7899, 0.9652, 0.006], ["Si", 0.5211, 0.7173, 0.997], ["Si", 0.734, 0.5189, 0.9993], ["O", 0.2226, 0.4139, 0.583], ["O", 0.4686, 0.2798, 0.8862], ["O", 0.893, 0.1243, 0.7596], ["O", 0.3653, 0.3803, 0.4246], ["Ga", 0.5184, 0.8716, 0.6732], ["Ga", 0.0111, 0.077, 0.7168], ["Ga", 0.42, 0.0479, 0.622], ["O", 0.4063, 0.2507, 0.7393], ["O", 0.0448, 0.9346, 0.5784], ["O", 0.0631, 0.2744, 0.8167], ["Ge", 0.0037, 0.1341, 0.8005], ["Ga", 0.254, 0.2353, 0.7666], ["O", 0.823, 0.8261, 0.6104], ["Ga", 0.67, 0.1015, 0.9377], ["O", 0.3414, 0.1779, 0.6029], ["O", 0.9831, 0.532, 0.5573], ["O", 0.1224, 0.1182, 0.9872], ["O", 0.3143, 0.7944, 0.8818], ["Ge", 0.6801, 0.1687, 0.576], ["Ge", 0.4432, 0.7059, 0.9043], ["O", 0.0657, 0.5056, 0.6729], ["O", 0.3075, 0.0225, 0.8658], ["Ga", 0.5222, 0.2327, 0.7823], ["O", 0.1201, 0.7849, 0.654], ["Ga", 0.7915, 0.2647, 0.5019], ["O", 0.2715, 0.7565, 0.4522], ["O", 0.785, 0.9941, 0.956], ["Ga", 0.4414, 0.344, 0.6948], ["O", 0.7051, 0.4164, 0.8706], ["O", 0.238, 0.5507, 0.5075], ["O", 0.967, 0.0163, 0.6626], ["O", 0.6662, 0.7257, 0.4339], ["O", 0.998, 0.908, 0.7361], ["O", 0.4625, 0.7621, 0.9534], ["O", 0.4697, 0.4806, 0.5504], ["Ga", 0.4976, 0.6105, 0.6677], ["O", 0.0541, 0.7453, 0.5081], ["O", 0.5157, 0.5237, 0.4609], ["O", 0.1934, 0.3851, 0.7457], ["O", 0.1215, 0.6179, 0.9983], ["O", 0.5622, 0.7637, 0.8735], ["O", 0.0802, 0.0026, 0.8216], ["Ga", 0.3367, 0.1922, 0.8651], ["Ga", 0.7153, 0.3595, 0.6561], ["Ga", 0.1429, 0.3727, 0.6907], ["O", 0.6867, 0.9665, 0.6743], ["O", 0.6229, 0.1203, 0.4247], ["Ga", 0.3397, 0.754, 0.7516], ["O", 0.6302, 0.6207, 0.9849], ["Ga", 0.6059, 0.4642, 0.5807], ["Ga", 0.266, 0.7594, 0.6255], ["O", 0.1977, 0.7042, 0.5776], ["O", 0.1323, 0.1195, 0.7583], ["Ga", 0.7426, 0.0795, 0.7943], ["O", 0.7722, 0.6524, 0.507], ["O", 0.4656, 0.04, 0.6776], ["O", 0.0015, 0.7351, 0.9498], ["Ga", 0.7378, 0.9661, 0.6216], ["Ga", 0.2211, 0.9311, 0.9074], ["Ga", 0.2057, 0.2358, 0.5784], ["O", 0.4906, 0.5029, 0.7117], ["Ga", 0.0034, 0.4181, 0.8352], ["Ga", 0.1086, 0.3585, 0.9255], ["O", 0.7063, 0.8257, 0.7422], ["O", 0.4819, 0.7177, 0.5039], ["O", 0.8712, 0.8734, 0.4228], ["O", 0.7964, 0.471, 0.9583], ["Ga", 0.4085, 0.5597, 0.5072], ["O", 0.3595, 0.2173, 0.8104], ["O", 0.0985, 0.5438, 0.8109], ["Ga", 0.3781, 0.3987, 0.9212], ["Ga", 0.993, 0.0943, 0.5605], ["O", 0.6326, 0.6342, 0.7939], ["O", 0.6045, 0.7324, 0.6508], ["O", 0.9743, 0.7942, 0.8172], ["O", 0.4638, 0.9489, 0.4513], ["O", 0.9813, 0.4116, 0.89], ["Ga", 0.1214, 0.6372, 0.4743], ["O", 0.6359, 0.1873, 0.8224], ["O", 0.598, 0.0391, 0.8929], ["O", 0.2882, 0.9052, 0.5262], ["O", 0.9432, 0.6597, 0.7434], ["O", 0.5101, 0.471, 0.6298], ["O", 0.1302, 0.6342, 0.4143], ["O", 0.9015, 0.8675, 0.9972], ["Ga", 0.9583, 0.6387, 0.7968], ["Ga", 0.3787, 0.8493, 0.4851], ["Ga", 0.6653, 0.8976, 0.8755], ["O", 0.4691, 0.8393, 0.7914], ["Ga", 0.6165, 0.1102, 0.6965], ["O", 0.0645, 0.2226, 0.6876], ["O", 0.2258, 0.4553, 0.9526], ["Ga", 0.9564, 0.1833, 0.6451], ["O", 0.4451, 0.7608, 0.7088], ["Ge", 0.8326, 0.5489, 0.5413], ["O", 0.044, 0.0242, 0.4525], ["O", 0.5903, 0.0505, 0.6002], ["Ga", 0.1476, 0.5521, 0.5567], ["O", 0.5862, 0.2721, 0.6813], ["O", 0.8115, 0.2274, 0.6659], ["O", 0.3882, 0.8788, 0.628], ["O", 0.6661, 0.1738, 0.5252], ["O", 0.8727, 0.0839, 0.8338], ["Ga", 0.8617, 0.7981, 0.7243], ["O", 0.6961, 0.9154, 0.8181], ["O", 0.2399, 0.3004, 0.8953], ["O", 0.3632, 0.5996, 0.7807], ["O", 0.6256, 0.1143, 0.7523], ["O", 0.2998, 0.3641, 0.6655], ["Ga", 0.2072, 0.539, 0.7679], ["O", 0.7375, 0.5198, 0.6656], ["Ga", 0.0846, 0.8786, 0.7828], ["O", 0.8654, 0.5054, 0.8142], ["O", 0.789, 0.2866, 0.4487], ["O", 0.2471, 0.8452, 0.7892], ["O", 0.0067, 0.5126, 0.4583], ["Ga", 0.7643, 0.6671, 0.6378], ["O", 0.4433, 0.3447, 0.9681], ["Ga", 0.9509, 0.9337, 0.8554], ["O", 0.1883, 0.6713, 0.7326], ["O", 0.1538, 0.1422, 0.535], ["O", 0.6674, 0.3121, 0.6006], ["Ga", 0.9853, 0.8694, 0.6311], ["O", 0.4206, 0.5498, 0.8991], ["O", 0.7636, 0.4065, 0.5311], ["Ga", 0.0581, 0.6595, 0.6924], ["O", 0.2786, 0.9645, 0.9563], ["O", 0.5886, 0.1435, 0.9815], ["Ga", 0.353, 0.8833, 0.8332], ["Ga", 0.9191, 0.8744, 0.9373], ["O", 0.99, 0.2891, 0.957], ["O", 0.8281, 0.8644, 0.8881], ["O", 0.7367, 0.5788, 0.5861], ["Ga", 0.6976, 0.4888, 0.8218], ["O", 0.5817, 0.4022, 0.7892], ["O", 0.3372, 0.6179, 0.6441], ["Ga", 0.8261, 0.3813, 0.9152], ["Ga", 0.5116, 0.5365, 0.7651], ["Ga", 0.3411, 0.4608, 0.6196], ["O", 0.0506, 0.9428, 0.9024], ["Ge", 0.6273, 0.8017, 0.7871], ["Ga", 0.6296, 0.2563, 0.8723], ["O", 0.0447, 0.2096, 0.5996], ["O", 0.1885, 0.2453, 0.4534], ["O", 0.8989, 0.737, 0.6734], ["O", 0.9339, 0.1739, 0.5135], ["Ga", 0.1454, 0.8369, 0.542], ["Ga", 0.6282, 0.6593, 0.4805], ["O", 0.7486, 0.2302, 0.9117], ["O", 0.8223, 0.0911, 0.5912], ["Ga", 0.086, 0.1551, 0.4835]]}, "definitions": "The barrier for holes is the channel's valence edge less the insulator's, and that for electrons is the insulator's conduction edge less the channel's. By our own rule, the glass's valence edge passes over one filled level for every 20 anions, which in oxides usually puts it 0.2 to 0.7 eV under the highest, and with nitrogen can put it further. Its conduction edge passes over up to as many empty levels that are spread over fewer than ten atoms.", "notes_on_the_results": {"why_null": "Most of this design's stacks have no gap, so charge can cross their interfaces and pin the line-up. The mean barriers are left null, as are those of each stack with no gap."}, "run_times": ["r²SCAN and HSE06 on the channel's crystal in our DFT code (8 atoms): 26 s on 16 vCPUs (Intel Xeon).", "melt, quench and vibrations of the glass with PET-MAD, 6 runs (125 atoms): 2,273 to 2,785 s each on 4 vCPUs (AMD EPYC).", "r²SCAN relaxation of the glass in our DFT code, 6 runs (125 atoms): 166 to 715 s each on 16 vCPUs (AMD EPYC, Intel Xeon).", "levels of the glass in our DFT code, once with HSE06 and twice with dielectric-dependent PBE0, 6 runs (125 atoms): 466 to 1,133 s each on 16 vCPUs (AMD EPYC, Intel Xeon).", "melt and quench of the insulator on the channel with PET-MAD, 10 runs (239 atoms): 616 to 1,531 s each on 16 vCPUs (AMD EPYC, Intel Xeon).", "r²SCAN relaxation of the stack in our DFT code, 10 runs (239 atoms): 139 to 289 s each on 16 vCPUs (AMD EPYC, Intel Xeon)."]}